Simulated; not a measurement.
{"conductor": "Os (hcp)", "boundary": "(21-32) twin boundary", "disorientation_deg": 50, "series": ["The resistance of grain boundaries in Os (hcp): twins by 180° about the boundary's normal", "The resistance of the (21-32) twin boundary in hcp conductors"], "method": "Landauer transmission at zero bias between two semi-infinite perfect crystals, from plane-wave PAW DFT in our DFT code, in r²SCAN, PBEsol, LAK (the meta-GGA of Lebeda, Aschebrock and Kümmel) and PBEsol+SOC (with spin–orbit coupling), all on one structure. The junction's potential comes from a slab of 116 atoms, with about 15 Å or more of each crystal, k-points that span 38 Å or more, a Gaussian smearing of 0.1 eV and no search for lower electronic states. Each crystal's potential comes from a bulk run of its own. The plane waves fade out smoothly around 540 eV in r²SCAN, 330 eV in PBEsol, 570 eV in LAK and 330 eV in PBEsol+SOC. The conductance per area, G, is averaged over the electrons' energies at 300 K, with the atoms at rest, and is summed over 452 inequivalent k-points in r²SCAN, which the program refined. With G₁ and G₂ the perfect crystals' ballistic conductances, the specific resistance is 1/G − (1/G₁ + 1/G₂)/2, a formula that takes the arriving electrons' directions to be randomised. 1 fΩ m² is 10⁻¹⁵ Ω m². In r²SCAN, PBEsol, LAK and PBEsol+SOC we left out the program's second self-consistent run, at 300 K and on refined k-points.", "structure_found_by": "The clean boundary is flat, ordered and at 0 K. 574 trials on interatomic potentials, ranked by the learned potential PET-MAD, proposed its forms. r²SCAN relaxed the best in a periodic bicrystal, whose boundaries are about 13 Å apart, and this is the lowest that ended soundly, or the simplest that ties with it. It was then set between two perfect crystals at r²SCAN's lattice, which were held at the offset of that bicrystal's grains, and r²SCAN relaxed the 19 Å between them again, in a slab with about 7 Å or more of each.", "tests": "On 15 ordered grain boundaries in 11 conductors, 25 Å of each crystal in the slab changed the resistance by at most 0.5%. Relaxing a region about 10 Å thicker around each of those boundaries changed its resistance by at most 2%. As a second code, SIESTA with TBtrans repeated 200 of our smaller ordered boundaries in PBEsol, on the same structures and by the same formula. Of those, 95 had a guest, and 183 were drawn at random. It gave no result on 2 more. Our DFT code's whole resistance differed from SIESTA's by a median 1.3%, and by at most 20%.", "lab_check": "This method missed its lab check. As a share of what measured polycrystals show for each boundary crossed, which is itself uncertain by up to twofold, the median resistance of clean coincidence boundaries was about 90% in Al, 20% in Cu and 20% in Ni. Against less certain measurements it was about 50% in Au and 80% in Mo. Aluminium's coherent twin resisted 9 times as much as in its one measurement, in each of two programs. Earlier studies by this method missed too, as real boundaries in bulk metals resisted more than the calculated ones.", "results": {"r²SCAN": {"specific_resistance_fOhm_m2": 1.07, "conductance_per_fOhm_m2": 0.5437, "perfect_crystal's_ballistic_conductance_per_fOhm_m2": 1.3, "percent_of_channels_reflected": 58.3, "program's_estimate_of_the_k_sum's_error_in_the_conductance_percent": 0.8}, "PBEsol": {"specific_resistance_fOhm_m2": 1.05, "conductance_per_fOhm_m2": 0.5504, "perfect_crystal's_ballistic_conductance_per_fOhm_m2": 1.31, "percent_of_channels_reflected": 58.1, "program's_estimate_of_the_k_sum's_error_in_the_conductance_percent": 0.8}, "LAK": {"specific_resistance_fOhm_m2": 1.13, "conductance_per_fOhm_m2": 0.5187, "perfect_crystal's_ballistic_conductance_per_fOhm_m2": 1.26, "percent_of_channels_reflected": 58.8, "program's_estimate_of_the_k_sum's_error_in_the_conductance_percent": 0.8}, "PBEsol+SOC": {"specific_resistance_fOhm_m2": 1.08, "conductance_per_fOhm_m2": 0.5318, "perfect_crystal's_ballistic_conductance_per_fOhm_m2": 1.24, "percent_of_channels_reflected": 57.3, "program's_estimate_of_the_k_sum's_error_in_the_conductance_percent": 0.8}}, "range_across_methods_as_percent_of_their_mean": 7.2, "resistivity_that_one_such_boundary_across_a_line_every_10_nm_would_add_uOhm_cm": {"r²SCAN": 10.7, "PBEsol": 10.5, "LAK": 11.3, "PBEsol+SOC": 10.8}, "copper_calculated_likewise": {"boundary": "Σ5 (210)[001] symmetric tilt boundary", "specific_resistance_fOhm_m2": {"r²SCAN": 0.142, "PBEsol": 0.14, "LAK": 0.146}, "this_boundary's_over_that": {"r²SCAN": 7.5, "PBEsol": 7.5, "LAK": 7.7}}, "the_boundary": {"about": "In r²SCAN, for the clean boundary in the periodic bicrystal. A bond joins atoms within 3.28 Å. An atom is disturbed if its neighbours lie, as a root mean square, over a tenth of the shortest bond from their places in either grain.", "lattice_constants_A": [2.738, 2.738, 4.318], "energy_J_m2": 2.576, "excess_volume_A3_per_A2": 0.33, "repeat's_area_A2": 33.9, "the_boundary's_plane_is": "no mirror or glide plane", "disturbed_atoms_per_nm2": 41.3, "net_bonds_missing_per_nm2": 17.7, "shortest_distances_A": {"bicrystal": {"Os–Os": 2.49}, "bulk": {"Os–Os": 2.68}}}, "its_electrons": {"method": "r²SCAN", "percent_reflected_at_0.15_eV_below_the_Fermi_level_at_it_and_0.15_eV_above": [58, 58, 58], "least_and_most_Bader_charge_e": {"between_the_crystals": {"Os": [-0.04, 0.05]}, "in_the_lower_crystal": {"Os": 0.0}}}, "structure": {"repeat_in_the_plane_A": [[5.1125, 0.0, 0.0], [2.1798, 6.6239, 0.0]], "lower_crystal": {"fills_the_heights_below_A": 3.658, "vectors_A": [[5.1125, 0.0, 0.0], [2.1798, 6.6239, 0.0], [-0.7332, 2.5048, 0.8277]], "atoms_A": [["Os", 1.213, 3.522, 6.417], ["Os", 3.769, 2.957, 5.865]]}, "atoms_between_A": [["Os", 5.593, 2.635, 3.939], ["Os", 2.304, 4.576, 4.218], ["Os", 4.864, 5.139, 4.765], ["Os", 4.504, 0.451, 5.039], ["Os", 1.945, 1.015, 5.59], ["Os", 3.771, 2.962, 5.862], ["Os", 1.216, 3.52, 6.412], ["Os", 3.035, 5.464, 6.7], ["Os", 5.587, 6.046, 7.273], ["Os", 5.227, 1.336, 7.51], ["Os", 2.675, 1.901, 8.043], ["Os", 4.526, 3.857, 8.334], ["Os", 1.977, 4.416, 8.927], ["Os", 3.758, 6.379, 9.233], ["Os", 4.149, 0.28, 9.769], ["Os", 0.865, 2.228, 9.946], ["Os", 3.398, 2.78, 10.448], ["Os", 5.234, 4.702, 10.832], ["Os", 2.698, 5.312, 11.458], ["Os", 2.326, 0.645, 11.7], ["Os", 1.547, 3.006, 12.332], ["Os", 4.055, 3.372, 12.797], ["Os", 4.87, 0.788, 13.111], ["Os", 4.979, 5.631, 13.573], ["Os", 2.372, 4.874, 14.16], ["Os", 5.727, 2.876, 14.635], ["Os", 3.191, 2.362, 15.015], ["Os", 1.349, 0.416, 15.29], ["Os", 6.057, 6.502, 15.799], ["Os", 4.261, 4.542, 16.11], ["Os", 1.707, 3.992, 16.693], ["Os", 4.957, 2.035, 16.989], ["Os", 2.414, 1.485, 17.524], ["Os", 2.789, 6.187, 17.756], ["Os", 5.352, 5.613, 18.311], ["Os", 3.525, 3.667, 18.613], ["Os", 6.08, 3.104, 19.168], ["Os", 4.253, 1.157, 19.442], ["Os", 1.7, 0.597, 19.982], ["Os", 2.057, 5.284, 20.262], ["Os", 4.61, 4.718, 20.814], ["Os", 2.793, 2.777, 21.091], ["Os", 5.349, 2.213, 21.641], ["Os", 3.522, 0.273, 21.915]], "upper_crystal": {"fills_the_heights_above_A": 22.195, "vectors_A": [[-5.1125, 0.0, 0.0], [-2.1798, -6.6239, 0.0], [0.7332, -2.5048, 0.8277]], "atoms_A": [["Os", 6.079, 3.101, 19.16], ["Os", 3.523, 3.667, 18.608]]}}, "run_times": ["r²SCAN relaxation between two leads, in our DFT code (78 atoms): 181 s on 32 vCPUs (AMD EPYC).", "r²SCAN transmission in our DFT code (116 atoms): 1,991 s on 32 vCPUs (AMD EPYC).", "PBEsol transmission in our DFT code (116 atoms): 2,480 s on 32 vCPUs (Intel Xeon).", "LAK transmission in our DFT code (116 atoms): 3,836 s on 32 vCPUs (Intel Xeon).", "PBEsol+SOC transmission in our DFT code (116 atoms): 485 s on one H100."]}